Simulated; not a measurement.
{"formula": "AgRuH2Cl8", "space_group": "P-1", "property": "Bader charges", "method": {"name": "r²SCAN+rVV10, with Bader's analysis of the density", "program": "our DFT code", "known_error": "In our tests on over 100 crystals, our DFT code's and VASP's mean charges of an element differed by 0.01 e in the median, and by about 0.3 e at most, in perchlorates, where our DFT code's match a calculation with all the electrons."}, "notes": ["Sites are numbered by element in the order of the structure's list, and are given only where an element's atoms differ by 0.05 e or more.", "A Bader charge is not an oxidation state: in a salt it's usually smaller, and in an alloy it also counts how the atoms share the space.", "Our own script averages the atoms' charges, and gives any maximum of the density on a bond between two like atoms of a non-metal or metalloid to those atoms.", "The remaining notes are on the crystal's structure and ground state.", "Without a U, the gap in r²SCAN+rVV10 of a compound with moments on an open d shell can be several times too narrow.", "r²SCAN+rVV10 can choose the wrong magnetic order, or give one to a crystal that really has none."], "caution": "The crystal's structure or ground state is in some doubt; see the notes after the results.", "structure": {"cell": {"a": 5.773, "b": 6.067, "c": 7.564, "alpha": 90.17, "beta": 89.15, "gamma": 85.74}, "sites": [["Ag", "1a", 0, 0, 0], ["Ru", "1b", 0, 0, 0.5], ["H", "2i", 0.2606, 0.3242, 0.2006], ["Cl", "2i", 0.231, 0.8161, 0.2851], ["Cl", "2i", 0.2369, 0.8423, 0.7161], ["Cl", "2i", 0.2284, 0.2949, 0.4832], ["Cl", "2i", 0.2738, 0.3193, 0.0262]], "relaxed_in": "r²SCAN+rVV10", "starting_structure": "a calculated one from the Alexandria database"}, "values": {"mean_charges_e": {"Ag": 0.71, "Ru": 1.53, "H": 0.39, "Cl": -0.38}, "charges_of_unlike_sites_e": {"Cl1": -0.41, "Cl2": -0.4, "Cl3": -0.38, "Cl4": -0.32}, "mean_basin_volumes_Å3": {"Ag": 18.5, "Ru": 12.0, "H": 3.3, "Cl": 28.3}}, "ground_state": {"method": "r²SCAN+rVV10", "program": "our DFT code", "energy_above_hull_meV_per_atom": 11, "magnetic_order": "antiferromagnetic"}, "notes_on_the_results": {"notes": ["The remaining notes are on the crystal's structure and ground state.", "The ground state leaves out spin–orbit coupling, which is strong on Ru, and can change or remove the moments, and with them the order and any gap."]}, "run_times": {"this_property": ["Our DFT code, r²SCAN+rVV10 single point with Bader charges (24 atoms, 180 k-points, spin-polarised): 85 s on 16 vCPUs (Intel Xeon)."]}}